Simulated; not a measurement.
{"material": "amorphous Ga₀.₅La₀.₅O₁.₀₉N₀.₂₇ on 4H-SiC", "family": "amorphous insulators on GaN and silicon carbide", "design": {"channel": "4H-SiC", "host": "Ga", "guest": "La", "share": 0.5, "nitrogen": 0.2}, "what": "one periodic stack of amorphous Ga₀.₅La₀.₅O₁.₀₉N₀.₂₇ and 4H-SiC(0001), with two interfaces", "formula": "Ga21La21C120H24N14O54Si120", "method": "Quenched from the melt with the learned potential PET-MAD, and partly relaxed in r²SCAN with the channel's inner planes held. The barriers use this stack's line-up, HSE06 edges for the channel, and dielectric-dependent PBE0 edges for the vibrating glass. The channel is two mirrored halves, whose backs are capped with hydrogen and face each other across a gap.", "check_against_measurements": {"summary": "Barriers for holes were compared with 18 photoemission values from three groups, mostly of simple oxides on GaN. A change of insulator within one group's values was 0.63 eV off, against 1.03 eV for predicting no change, but among the metal oxides alone it was hardly better than predicting no change. Barriers for electrons failed the same check (1.6 eV off, no better than no change), and oxynitrides, the interface's own dipole and the other properties are unchecked.", "properties": {"barrier for holes": {"bar": "missed, with an error in a change of 0.63 eV, where 0.5 was allowed and predicting no change gives 1.03", "least_change_taken_as_resolved": "0.65 eV"}}, "failed": {"barrier for electrons": "an error in a change of 1.63 eV, against a bar of 0.50 and 1.60 for predicting no change"}}, "known_limit": "Against 12 measured cases on GaN and SiC, ten of this method's conduction edges were within about 0.8 eV, as often high as low. MgO's was about 3 eV too low, and that of an oxide of Al and Ti 1.5 eV too high. So a change in the barrier for electrons between insulators was no better than predicting none.", "caveats": ["By our own rule, a cell is partly crystallised if its cations' strongest Bragg peak is over half a perfect crystal's. Glassy ones have 0.15 to 0.4 of it, and some lie between.", "The hybrid's gaps of these glasses can miss those of real films by about 2 eV either way. Silica's is 9.9 eV against a measured 8.9 (Afanas'ev and Stesmans, 2000), and MgO's barriers on GaN are 2.3 eV for holes and 0.1 for electrons, against a measured 1.2 and 2.8 (Supardan and colleagues, 2019)."], "quench_ps": 14.1, "partly_crystallised": false, "strongest_bragg_peak_of_the_cations": 0.277, "barriers_ev": {"electrons": -0.225, "holes": 1.304}, "r2scan_gap_at_one_k_point_ev": 1.931, "largest_force_left_ev_angstrom": 0.056, "structure_from_learned_potential": {"lattice_angstrom": [[9.228, 5.328, 0.0], [-9.228, 5.328, 0.0], [0.0, 0.0, 46.457]], "sites_fractional": [["Si", 0.9994, 0.5032, 0.5873], ["Si", 0.1657, 0.8352, 0.5887], ["Si", 0.0049, 0.0057, 0.5913], ["Si", 0.1631, 0.3353, 0.5885], ["Si", 0.3261, 0.6643, 0.5906], ["Si", 0.3357, 0.1636, 0.5899], ["Si", 0.4965, 0.4978, 0.5928], ["Si", 0.669, 0.834, 0.5927], ["Si", 0.4991, 0.9984, 0.5909], ["Si", 0.6666, 0.3349, 0.5894], ["Si", 0.8325, 0.6686, 0.5898], ["Si", 0.8358, 0.1665, 0.5893], ["C", 0.1659, 0.668, 0.575], ["C", 0.3349, 0.9991, 0.5757], ["C", 0.1697, 0.1698, 0.5767], ["C", 0.3333, 0.501, 0.5771], ["C", 0.4994, 0.831, 0.5783], ["C", 0.4998, 0.3343, 0.5769], ["C", 0.6642, 0.6654, 0.578], ["C", 0.8343, 0.9987, 0.577], ["C", 0.6663, 0.1668, 0.577], ["C", 0.8319, 0.5022, 0.5759], ["C", 0.9973, 0.8354, 0.5765], ["C", 0.9983, 0.3352, 0.5752], ["Si", 0.1671, 0.6671, 0.5351], ["Si", 0.334, 1.0, 0.5356], ["Si", 0.1671, 0.1669, 0.5359], ["Si", 0.334, 0.5004, 0.5361], ["Si", 0.5, 0.8328, 0.5366], ["Si", 0.4998, 0.3338, 0.5361], ["Si", 0.666, 0.6665, 0.5365], ["Si", 0.8332, 0.999, 0.5362], ["Si", 0.6661, 0.1664, 0.536], ["Si", 0.8328, 0.5006, 0.5353], ["Si", 0.9989, 0.8337, 0.5358], ["Si", 0.9997, 0.3335, 0.535], ["C", 0.1667, 0.5, 0.5223], ["C", 0.3333, 0.8333, 0.5223], ["C", 0.1667, 1.0, 0.5223], ["C", 0.3333, 0.3333, 0.5223], ["C", 0.5, 0.6667, 0.5223], ["C", 0.5, 0.1667, 0.5223], ["C", 0.6667, 0.5, 0.5223], ["C", 0.8333, 0.8333, 0.5223], ["C", 0.6667, 1.0, 0.5223], ["C", 0.8333, 0.3333, 0.5223], ["C", 0.0, 0.6667, 0.5223], ["C", 0.0, 0.1667, 0.5223], ["Si", 0.1667, 0.5, 0.4815], ["Si", 0.3333, 0.8333, 0.4815], ["Si", 0.1667, 1.0, 0.4815], ["Si", 0.3333, 0.3333, 0.4815], ["Si", 0.5, 0.6667, 0.4815], ["Si", 0.5, 0.1667, 0.4815], ["Si", 0.6667, 0.5, 0.4815], ["Si", 0.8333, 0.8333, 0.4815], ["Si", 0.6667, 1.0, 0.4815], ["Si", 0.8333, 0.3333, 0.4815], ["Si", 0.0, 0.6667, 0.4815], ["Si", 0.0, 0.1667, 0.4815], ["C", 0.1667, 0.6667, 0.4679], ["C", 0.3333, 0.0, 0.4679], ["C", 0.1667, 0.1667, 0.4679], ["C", 0.3333, 0.5, 0.4679], ["C", 0.5, 0.8333, 0.4679], ["C", 0.5, 0.3333, 0.4679], ["C", 0.6667, 0.6667, 0.4679], ["C", 0.8333, 0.0, 0.4679], ["C", 0.6667, 0.1667, 0.4679], ["C", 0.8333, 0.5, 0.4679], ["C", 0.0, 0.8333, 0.4679], ["C", 0.0, 0.3333, 0.4679], ["Si", 0.1667, 0.6667, 0.4273], ["Si", 0.3333, 0.0, 0.4273], ["Si", 0.1667, 0.1667, 0.4273], ["Si", 0.3333, 0.5, 0.4273], ["Si", 0.5, 0.8333, 0.4273], ["Si", 0.5, 0.3333, 0.4273], ["Si", 0.6667, 0.6667, 0.4273], ["Si", 0.8333, 0.0, 0.4273], ["Si", 0.6667, 0.1667, 0.4273], ["Si", 0.8333, 0.5, 0.4273], ["Si", 0.0, 0.8333, 0.4273], ["Si", 0.0, 0.3333, 0.4273], ["C", 1.0, 0.5, 0.4139], ["C", 0.1667, 0.8333, 0.4139], ["C", 0.0, 0.0, 0.4139], ["C", 0.1667, 0.3333, 0.4139], ["C", 0.3333, 0.6667, 0.4139], ["C", 0.3333, 0.1667, 0.4139], ["C", 0.5, 0.5, 0.4139], ["C", 0.6667, 0.8333, 0.4139], ["C", 0.5, 1.0, 0.4139], ["C", 0.6667, 0.3333, 0.4139], ["C", 0.8333, 0.6667, 0.4139], ["C", 0.8333, 0.1667, 0.4139], ["Si", 1.0, 0.5, 0.3731], ["Si", 0.1667, 0.8333, 0.3731], ["Si", 0.0, 0.0, 0.3731], ["Si", 0.1667, 0.3333, 0.3731], ["Si", 0.3333, 0.6667, 0.3731], ["Si", 0.3333, 0.1667, 0.3731], ["Si", 0.5, 0.5, 0.3731], ["Si", 0.6667, 0.8333, 0.3731], ["Si", 0.5, 1.0, 0.3731], ["Si", 0.6667, 0.3333, 0.3731], ["Si", 0.8333, 0.6667, 0.3731], ["Si", 0.8333, 0.1667, 0.3731], ["C", 0.1667, 0.6667, 0.3595], ["C", 0.3333, 0.0, 0.3595], ["C", 0.1667, 0.1667, 0.3595], ["C", 0.3333, 0.5, 0.3595], ["C", 0.5, 0.8333, 0.3595], ["C", 0.5, 0.3333, 0.3595], ["C", 0.6667, 0.6667, 0.3595], ["C", 0.8333, 0.0, 0.3595], ["C", 0.6667, 0.1667, 0.3595], ["C", 0.8333, 0.5, 0.3595], ["C", 0.0, 0.8333, 0.3595], ["C", 0.0, 0.3333, 0.3595], ["H", 0.1667, 0.6667, 0.3365], ["H", 0.3333, 0.0, 0.3365], ["H", 0.1667, 0.1667, 0.3365], ["H", 0.3333, 0.5, 0.3365], ["H", 0.5, 0.8333, 0.3365], ["H", 0.5, 0.3333, 0.3365], ["H", 0.6667, 0.6667, 0.3365], ["H", 0.8333, 0.0, 0.3365], ["H", 0.6667, 0.1667, 0.3365], ["H", 0.8333, 0.5, 0.3365], ["H", 0.0, 0.8333, 0.3365], ["H", 0.0, 0.3333, 0.3365], ["Si", 0.0022, 0.5051, 0.9983], ["Si", 0.1693, 0.8368, 0.0014], ["Si", 0.0036, 0.0043, 0.0024], ["Si", 0.1653, 0.3339, 0.9983], ["Si", 0.3336, 0.6694, 0.0023], ["Si", 0.3366, 0.1736, 0.9976], ["Si", 0.4988, 0.5036, 0.9978], ["Si", 0.6683, 0.8367, 0.0033], ["Si", 0.5009, 0.0058, 0.0017], ["Si", 0.6697, 0.3389, 0.9994], ["Si", 0.8349, 0.6707, 0.0005], ["Si", 0.8338, 0.1665, 0.9998], ["C", 0.1668, 0.6687, 0.014], ["C", 0.3351, 0.0058, 0.0136], ["C", 0.1703, 0.1715, 0.0132], ["C", 0.3323, 0.5007, 0.013], ["C", 0.5016, 0.8382, 0.0144], ["C", 0.5019, 0.3386, 0.0124], ["C", 0.6663, 0.668, 0.0134], ["C", 0.8349, 0.002, 0.0148], ["C", 0.6682, 0.1704, 0.0133], ["C", 0.8362, 0.5045, 0.013], ["C", 0.0017, 0.8354, 0.0143], ["C", 0.0002, 0.3363, 0.0124], ["Si", 0.1659, 0.6662, 0.0545], ["Si", 0.3337, 0.0017, 0.0543], ["Si", 0.168, 0.1682, 0.054], ["Si", 0.3328, 0.4991, 0.0539], ["Si", 0.5002, 0.8343, 0.0551], ["Si", 0.5, 0.3342, 0.0534], ["Si", 0.6663, 0.666, 0.0543], ["Si", 0.8338, 0.0007, 0.055], ["Si", 0.6669, 0.1677, 0.0542], ["Si", 0.8339, 0.5007, 0.0539], ["Si", 0.0002, 0.8333, 0.0547], ["Si", 0.0003, 0.3342, 0.0535], ["C", 0.1667, 0.5, 0.0676], ["C", 0.3333, 0.8333, 0.0676], ["C", 0.1667, 1.0, 0.0676], ["C", 0.3333, 0.3333, 0.0676], ["C", 0.5, 0.6667, 0.0676], ["C", 0.5, 0.1667, 0.0676], ["C", 0.6667, 0.5, 0.0676], ["C", 0.8333, 0.8333, 0.0676], ["C", 0.6667, 1.0, 0.0676], ["C", 0.8333, 0.3333, 0.0676], ["C", 0.0, 0.6667, 0.0676], ["C", 0.0, 0.1667, 0.0676], ["Si", 0.1667, 0.5, 0.1084], ["Si", 0.3333, 0.8333, 0.1084], ["Si", 0.1667, 1.0, 0.1084], ["Si", 0.3333, 0.3333, 0.1084], ["Si", 0.5, 0.6667, 0.1084], ["Si", 0.5, 0.1667, 0.1084], ["Si", 0.6667, 0.5, 0.1084], ["Si", 0.8333, 0.8333, 0.1084], ["Si", 0.6667, 1.0, 0.1084], ["Si", 0.8333, 0.3333, 0.1084], ["Si", 0.0, 0.6667, 0.1084], ["Si", 0.0, 0.1667, 0.1084], ["C", 0.1667, 0.6667, 0.122], ["C", 0.3333, 0.0, 0.122], ["C", 0.1667, 0.1667, 0.122], ["C", 0.3333, 0.5, 0.122], ["C", 0.5, 0.8333, 0.122], ["C", 0.5, 0.3333, 0.122], ["C", 0.6667, 0.6667, 0.122], ["C", 0.8333, 0.0, 0.122], ["C", 0.6667, 0.1667, 0.122], ["C", 0.8333, 0.5, 0.122], ["C", 0.0, 0.8333, 0.122], ["C", 0.0, 0.3333, 0.122], ["Si", 0.1667, 0.6667, 0.1626], ["Si", 0.3333, 0.0, 0.1626], ["Si", 0.1667, 0.1667, 0.1626], ["Si", 0.3333, 0.5, 0.1626], ["Si", 0.5, 0.8333, 0.1626], ["Si", 0.5, 0.3333, 0.1626], ["Si", 0.6667, 0.6667, 0.1626], ["Si", 0.8333, 0.0, 0.1626], ["Si", 0.6667, 0.1667, 0.1626], ["Si", 0.8333, 0.5, 0.1626], ["Si", 0.0, 0.8333, 0.1626], ["Si", 0.0, 0.3333, 0.1626], ["C", 1.0, 0.5, 0.176], ["C", 0.1667, 0.8333, 0.176], ["C", 0.0, 0.0, 0.176], ["C", 0.1667, 0.3333, 0.176], ["C", 0.3333, 0.6667, 0.176], ["C", 0.3333, 0.1667, 0.176], ["C", 0.5, 0.5, 0.176], ["C", 0.6667, 0.8333, 0.176], ["C", 0.5, 1.0, 0.176], ["C", 0.6667, 0.3333, 0.176], ["C", 0.8333, 0.6667, 0.176], ["C", 0.8333, 0.1667, 0.176], ["Si", 1.0, 0.5, 0.2168], ["Si", 0.1667, 0.8333, 0.2168], ["Si", 0.0, 0.0, 0.2168], ["Si", 0.1667, 0.3333, 0.2168], ["Si", 0.3333, 0.6667, 0.2168], ["Si", 0.3333, 0.1667, 0.2168], ["Si", 0.5, 0.5, 0.2168], ["Si", 0.6667, 0.8333, 0.2168], ["Si", 0.5, 1.0, 0.2168], ["Si", 0.6667, 0.3333, 0.2168], ["Si", 0.8333, 0.6667, 0.2168], ["Si", 0.8333, 0.1667, 0.2168], ["C", 0.1667, 0.6667, 0.2304], ["C", 0.3333, 0.0, 0.2304], ["C", 0.1667, 0.1667, 0.2304], ["C", 0.3333, 0.5, 0.2304], ["C", 0.5, 0.8333, 0.2304], ["C", 0.5, 0.3333, 0.2304], ["C", 0.6667, 0.6667, 0.2304], ["C", 0.8333, 0.0, 0.2304], ["C", 0.6667, 0.1667, 0.2304], ["C", 0.8333, 0.5, 0.2304], ["C", 0.0, 0.8333, 0.2304], ["C", 0.0, 0.3333, 0.2304], ["H", 0.1667, 0.6667, 0.2534], ["H", 0.3333, 0.0, 0.2534], ["H", 0.1667, 0.1667, 0.2534], ["H", 0.3333, 0.5, 0.2534], ["H", 0.5, 0.8333, 0.2534], ["H", 0.5, 0.3333, 0.2534], ["H", 0.6667, 0.6667, 0.2534], ["H", 0.8333, 0.0, 0.2534], ["H", 0.6667, 0.1667, 0.2534], ["H", 0.8333, 0.5, 0.2534], ["H", 0.0, 0.8333, 0.2534], ["H", 0.0, 0.3333, 0.2534], ["O", 0.8182, 0.5242, 0.9049], ["O", 0.0728, 0.6143, 0.7712], ["La", 0.8151, 0.5453, 0.8541], ["Ga", 0.1473, 0.8003, 0.7855], ["La", 0.3143, 0.9448, 0.6598], ["La", 0.2678, 0.2641, 0.6551], ["O", 0.8108, 0.2757, 0.8553], ["O", 0.9353, 0.3718, 0.6701], ["Ga", 0.2623, 0.6302, 0.825], ["Ga", 0.6157, 0.2006, 0.8704], ["La", 0.4594, 0.5434, 0.7564], ["O", 0.803, 0.5, 0.802], ["O", 0.3468, 0.6853, 0.9672], ["O", 0.8464, 0.0197, 0.8133], ["N", 0.494, 0.4922, 0.6308], ["O", 0.3988, 0.6764, 0.8555], ["O", 0.3839, 0.1703, 0.6864], ["O", 0.2997, 0.6462, 0.6259], ["N", 0.2301, 0.9554, 0.9115], ["Ga", 0.5503, 0.3057, 0.7055], ["Ga", 0.8948, 0.5039, 0.6911], ["N", 0.3017, 0.4818, 0.8067], ["N", 0.9498, 0.3143, 0.7929], ["Ga", 0.4122, 0.8878, 0.7737], ["Ga", 0.8145, 0.6564, 0.7805], ["Ga", 0.0146, 0.6826, 0.6427], ["O", 0.603, 0.0245, 0.7746], ["O", 0.4955, 0.5104, 0.9627], ["O", 0.0991, 0.1175, 0.6941], ["O", 0.8265, 0.1518, 0.9653], ["N", 0.4772, 0.0055, 0.8628], ["O", 0.5651, 0.6623, 0.7086], ["Ga", 0.3186, 0.0106, 0.8764], ["La", 0.0172, 0.7112, 0.9265], ["Ga", 0.0272, 0.4051, 0.8649], ["O", 0.149, 0.3418, 0.6238], ["O", 0.2309, 0.4799, 0.6775], ["N", 0.308, 0.8157, 0.8078], ["La", 0.8875, 0.9221, 0.6654], ["Ga", 0.6587, 0.4926, 0.6445], ["O", 0.4913, 0.9936, 0.9646], ["O", 0.666, 0.8404, 0.9665], ["O", 0.1772, 0.8408, 0.9662], ["N", 0.1591, 0.8359, 0.6244], ["N", 0.6874, 0.9042, 0.8655], ["La", 0.8418, 0.3102, 0.9318], ["La", 0.2798, 0.5163, 0.9288], ["O", 0.5719, 0.3539, 0.8618], ["O", 0.0642, 0.4392, 0.903], ["La", 0.0462, 0.9942, 0.8277], ["O", 0.7222, 0.5522, 0.7476], ["O", 0.6275, 0.187, 0.7136], ["O", 0.932, 0.4412, 0.7255], ["La", 0.2387, 0.1042, 0.7332], ["La", 0.0116, 0.2745, 0.7079], ["O", 0.4216, 0.7473, 0.7504], ["Ga", 0.3322, 0.0045, 0.9464], ["O", 0.4532, 0.7731, 0.9147], ["O", 0.0069, 0.5173, 0.963], ["N", 0.0463, 0.6916, 0.6824], ["La", 0.5609, 0.3888, 0.9267], ["La", 0.142, 0.1291, 0.926], ["La", 0.703, 0.1759, 0.6555], ["O", 0.3334, 0.3601, 0.9032], ["Ga", 0.1163, 0.4692, 0.6462], ["O", 0.1632, 0.3295, 0.9628], ["O", 0.8412, 0.1336, 0.7405], ["O", 0.6746, 0.3465, 0.6252], ["La", 0.4733, 0.6837, 0.6607], ["La", 0.605, 0.9446, 0.7202], ["La", 0.1925, 0.6509, 0.7245], ["O", 0.2502, 0.1155, 0.8566], ["O", 0.7732, 0.0343, 0.6827], ["O", 0.6821, 0.3463, 0.9646], ["Ga", 0.1432, 0.3501, 0.7818], ["O", 0.6176, 0.2144, 0.9102], ["N", 0.3382, 0.1709, 0.9605], ["O", 0.8465, 0.1681, 0.6238], ["O", 0.4485, 0.3172, 0.7374], ["O", 0.3426, 0.1528, 0.6247], ["O", 0.9948, 0.0007, 0.9673], ["O", 0.8319, 0.6577, 0.6272], ["O", 0.6805, 0.7275, 0.7867], ["Ga", 0.8946, 0.201, 0.8264], ["O", 0.6756, 0.8307, 0.6282], ["O", 0.2722, 0.9098, 0.7516], ["N", 0.0647, 0.5621, 0.8409], ["O", 0.895, 0.7928, 0.8549], ["Ga", 0.8074, 0.856, 0.8819], ["O", 0.8375, 0.6888, 0.9648], ["La", 0.3487, 0.3691, 0.852], ["Ga", 0.8296, 0.8504, 0.9496], ["Ga", 0.507, 0.8408, 0.9501], ["O", 0.8607, 0.8392, 0.7177], ["O", 0.0601, 0.2561, 0.8515], ["Ga", 0.5016, 0.8531, 0.8782], ["La", 0.5965, 0.8466, 0.8188], ["O", 0.1224, 0.159, 0.7748], ["O", 0.9998, 0.514, 0.6231], ["O", 0.2015, 0.4269, 0.7435], ["O", 0.5032, 0.9981, 0.6264], ["O", 0.0233, 0.0243, 0.6263], ["N", 0.9919, 0.8334, 0.7875], ["Ga", 0.9834, 0.4991, 0.8029], ["Ga", 0.7295, 0.6447, 0.7133], ["N", 0.9111, 0.8811, 0.9143], ["La", 0.7527, 0.2894, 0.7587], ["La", 0.8779, 0.9648, 0.7626], ["N", 0.6999, 0.4826, 0.6857], ["O", 0.4043, 0.829, 0.6902]]}, "structure_after_r2scan": {"lattice_angstrom": [[9.228, 5.328, 0.0], [-9.228, 5.328, 0.0], [0.0, 0.0, 46.457]], "sites_fractional": [["Si", 0.999, 0.4999, 0.5871], ["Si", 0.1638, 0.8327, 0.5889], ["Si", 0.0036, 0.0038, 0.5909], ["Si", 0.1628, 0.3332, 0.5884], ["Si", 0.3259, 0.6622, 0.5904], ["Si", 0.3355, 0.1612, 0.5894], ["Si", 0.4962, 0.4945, 0.5925], ["Si", 0.6678, 0.8311, 0.5923], ["Si", 0.4976, 0.9953, 0.5904], ["Si", 0.666, 0.3311, 0.5892], ["Si", 0.8315, 0.6654, 0.5896], ["Si", 0.8345, 0.1638, 0.589], ["C", 0.1652, 0.6661, 0.5751], ["C", 0.3333, 0.9963, 0.5756], ["C", 0.1692, 0.1679, 0.5766], ["C", 0.3329, 0.4989, 0.5771], ["C", 0.4988, 0.8289, 0.578], ["C", 0.4997, 0.3318, 0.5767], ["C", 0.6637, 0.6629, 0.5779], ["C", 0.8332, 0.9965, 0.5768], ["C", 0.6653, 0.1639, 0.5768], ["C", 0.8316, 0.4996, 0.576], ["C", 0.9962, 0.8331, 0.5765], ["C", 0.9979, 0.3327, 0.5751], ["Si", 0.167, 0.6669, 0.5352], ["Si", 0.3336, 0.9992, 0.5355], ["Si", 0.1671, 0.1668, 0.5359], ["Si", 0.334, 0.5, 0.5361], ["Si", 0.4998, 0.8323, 0.5365], ["Si", 0.4998, 0.3334, 0.536], ["Si", 0.666, 0.666, 0.5365], ["Si", 0.833, 0.9985, 0.5361], ["Si", 0.6659, 0.1659, 0.5359], ["Si", 0.8328, 0.5002, 0.5353], ["Si", 0.9986, 0.8333, 0.5359], ["Si", 0.9997, 0.3332, 0.535], ["C", 0.1667, 0.5, 0.5223], ["C", 0.3333, 0.8333, 0.5223], ["C", 0.1667, 1.0, 0.5223], ["C", 0.3333, 0.3333, 0.5223], ["C", 0.5, 0.6667, 0.5223], ["C", 0.5, 0.1667, 0.5223], ["C", 0.6667, 0.5, 0.5223], ["C", 0.8333, 0.8333, 0.5223], ["C", 0.6667, 1.0, 0.5223], ["C", 0.8333, 0.3333, 0.5223], ["C", 0.0, 0.6667, 0.5223], ["C", 0.0, 0.1667, 0.5223], ["Si", 0.1667, 0.5, 0.4815], ["Si", 0.3333, 0.8333, 0.4815], ["Si", 0.1667, 1.0, 0.4815], ["Si", 0.3333, 0.3333, 0.4815], ["Si", 0.5, 0.6667, 0.4815], ["Si", 0.5, 0.1667, 0.4815], ["Si", 0.6667, 0.5, 0.4815], ["Si", 0.8333, 0.8333, 0.4815], ["Si", 0.6667, 1.0, 0.4815], ["Si", 0.8333, 0.3333, 0.4815], ["Si", 0.0, 0.6667, 0.4815], ["Si", 0.0, 0.1667, 0.4815], ["C", 0.1667, 0.6667, 0.4679], ["C", 0.3333, 0.0, 0.4679], ["C", 0.1667, 0.1667, 0.4679], ["C", 0.3333, 0.5, 0.4679], ["C", 0.5, 0.8333, 0.4679], ["C", 0.5, 0.3333, 0.4679], ["C", 0.6667, 0.6667, 0.4679], ["C", 0.8333, 0.0, 0.4679], ["C", 0.6667, 0.1667, 0.4679], ["C", 0.8333, 0.5, 0.4679], ["C", 0.0, 0.8333, 0.4679], ["C", 0.0, 0.3333, 0.4679], ["Si", 0.1667, 0.6667, 0.4273], ["Si", 0.3333, 0.0, 0.4273], ["Si", 0.1667, 0.1667, 0.4273], ["Si", 0.3333, 0.5, 0.4273], ["Si", 0.5, 0.8333, 0.4273], ["Si", 0.5, 0.3333, 0.4273], ["Si", 0.6667, 0.6667, 0.4273], ["Si", 0.8333, 0.0, 0.4273], ["Si", 0.6667, 0.1667, 0.4273], ["Si", 0.8333, 0.5, 0.4273], ["Si", 0.0, 0.8333, 0.4273], ["Si", 0.0, 0.3333, 0.4273], ["C", 1.0, 0.5, 0.4139], ["C", 0.1667, 0.8333, 0.4139], ["C", 0.0, 0.0, 0.4139], ["C", 0.1667, 0.3333, 0.4139], ["C", 0.3333, 0.6667, 0.4139], ["C", 0.3333, 0.1667, 0.4139], ["C", 0.5, 0.5, 0.4139], ["C", 0.6667, 0.8333, 0.4139], ["C", 0.5, 1.0, 0.4139], ["C", 0.6667, 0.3333, 0.4139], ["C", 0.8333, 0.6667, 0.4139], ["C", 0.8333, 0.1667, 0.4139], ["Si", 1.0, 0.5, 0.3731], ["Si", 0.1667, 0.8333, 0.3731], ["Si", 0.0, 0.0, 0.3731], ["Si", 0.1667, 0.3333, 0.3731], ["Si", 0.3333, 0.6667, 0.3731], ["Si", 0.3333, 0.1667, 0.3731], ["Si", 0.5, 0.5, 0.3731], ["Si", 0.6667, 0.8333, 0.3731], ["Si", 0.5, 1.0, 0.3731], ["Si", 0.6667, 0.3333, 0.3731], ["Si", 0.8333, 0.6667, 0.3731], ["Si", 0.8333, 0.1667, 0.3731], ["C", 0.1667, 0.6667, 0.3595], ["C", 0.3333, 0.0, 0.3595], ["C", 0.1667, 0.1667, 0.3595], ["C", 0.3333, 0.5, 0.3595], ["C", 0.5, 0.8333, 0.3595], ["C", 0.5, 0.3333, 0.3595], ["C", 0.6667, 0.6667, 0.3595], ["C", 0.8333, 0.0, 0.3595], ["C", 0.6667, 0.1667, 0.3595], ["C", 0.8333, 0.5, 0.3595], ["C", 0.0, 0.8333, 0.3595], ["C", 0.0, 0.3333, 0.3595], ["H", 0.1667, 0.6667, 0.3365], ["H", 0.3333, 0.0, 0.3365], ["H", 0.1667, 0.1667, 0.3365], ["H", 0.3333, 0.5, 0.3365], ["H", 0.5, 0.8333, 0.3365], ["H", 0.5, 0.3333, 0.3365], ["H", 0.6667, 0.6667, 0.3365], ["H", 0.8333, 0.0, 0.3365], ["H", 0.6667, 0.1667, 0.3365], ["H", 0.8333, 0.5, 0.3365], ["H", 0.0, 0.8333, 0.3365], ["H", 0.0, 0.3333, 0.3365], ["Si", 0.0015, 0.5035, 0.9981], ["Si", 0.1682, 0.8346, 0.0015], ["Si", 0.0026, 0.0023, 0.0024], ["Si", 0.1644, 0.3319, 0.9983], ["Si", 0.3324, 0.667, 0.0018], ["Si", 0.3358, 0.1708, 0.9974], ["Si", 0.4984, 0.5012, 0.9975], ["Si", 0.6672, 0.8348, 0.0032], ["Si", 0.5, 0.003, 0.0015], ["Si", 0.6696, 0.3362, 0.9995], ["Si", 0.8338, 0.6692, 0.0005], ["Si", 0.8328, 0.1637, 0.9998], ["C", 0.1664, 0.6669, 0.0138], ["C", 0.3345, 0.0036, 0.0135], ["C", 0.1696, 0.1696, 0.0131], ["C", 0.3321, 0.4991, 0.0127], ["C", 0.5004, 0.8357, 0.0142], ["C", 0.5015, 0.3364, 0.0121], ["C", 0.6652, 0.6662, 0.0133], ["C", 0.8341, 1.0, 0.0148], ["C", 0.6673, 0.1678, 0.0133], ["C", 0.8355, 0.5031, 0.0129], ["C", 0.001, 0.8339, 0.0143], ["C", 0.9994, 0.3345, 0.0122], ["Si", 0.1658, 0.6658, 0.0543], ["Si", 0.3337, 0.0014, 0.0542], ["Si", 0.1679, 0.1678, 0.0539], ["Si", 0.3327, 0.4988, 0.0537], ["Si", 0.5001, 0.8339, 0.0549], ["Si", 0.4998, 0.3338, 0.0533], ["Si", 0.666, 0.6656, 0.0542], ["Si", 0.8336, 0.0003, 0.0549], ["Si", 0.6667, 0.1671, 0.0541], ["Si", 0.8339, 0.5005, 0.0538], ["Si", 0.0001, 0.833, 0.0546], ["Si", 0.0001, 0.3338, 0.0534], ["C", 0.1667, 0.5, 0.0676], ["C", 0.3333, 0.8333, 0.0676], ["C", 0.1667, 1.0, 0.0676], ["C", 0.3333, 0.3333, 0.0676], ["C", 0.5, 0.6667, 0.0676], ["C", 0.5, 0.1667, 0.0676], ["C", 0.6667, 0.5, 0.0676], ["C", 0.8333, 0.8333, 0.0676], ["C", 0.6667, 1.0, 0.0676], ["C", 0.8333, 0.3333, 0.0676], ["C", 0.0, 0.6667, 0.0676], ["C", 0.0, 0.1667, 0.0676], ["Si", 0.1667, 0.5, 0.1084], ["Si", 0.3333, 0.8333, 0.1084], ["Si", 0.1667, 1.0, 0.1084], ["Si", 0.3333, 0.3333, 0.1084], ["Si", 0.5, 0.6667, 0.1084], ["Si", 0.5, 0.1667, 0.1084], ["Si", 0.6667, 0.5, 0.1084], ["Si", 0.8333, 0.8333, 0.1084], ["Si", 0.6667, 1.0, 0.1084], ["Si", 0.8333, 0.3333, 0.1084], ["Si", 0.0, 0.6667, 0.1084], ["Si", 0.0, 0.1667, 0.1084], ["C", 0.1667, 0.6667, 0.122], ["C", 0.3333, 0.0, 0.122], ["C", 0.1667, 0.1667, 0.122], ["C", 0.3333, 0.5, 0.122], ["C", 0.5, 0.8333, 0.122], ["C", 0.5, 0.3333, 0.122], ["C", 0.6667, 0.6667, 0.122], ["C", 0.8333, 0.0, 0.122], ["C", 0.6667, 0.1667, 0.122], ["C", 0.8333, 0.5, 0.122], ["C", 0.0, 0.8333, 0.122], ["C", 0.0, 0.3333, 0.122], ["Si", 0.1667, 0.6667, 0.1626], ["Si", 0.3333, 0.0, 0.1626], ["Si", 0.1667, 0.1667, 0.1626], ["Si", 0.3333, 0.5, 0.1626], ["Si", 0.5, 0.8333, 0.1626], ["Si", 0.5, 0.3333, 0.1626], ["Si", 0.6667, 0.6667, 0.1626], ["Si", 0.8333, 0.0, 0.1626], ["Si", 0.6667, 0.1667, 0.1626], ["Si", 0.8333, 0.5, 0.1626], ["Si", 0.0, 0.8333, 0.1626], ["Si", 0.0, 0.3333, 0.1626], ["C", 1.0, 0.5, 0.176], ["C", 0.1667, 0.8333, 0.176], ["C", 0.0, 0.0, 0.176], ["C", 0.1667, 0.3333, 0.176], ["C", 0.3333, 0.6667, 0.176], ["C", 0.3333, 0.1667, 0.176], ["C", 0.5, 0.5, 0.176], ["C", 0.6667, 0.8333, 0.176], ["C", 0.5, 1.0, 0.176], ["C", 0.6667, 0.3333, 0.176], ["C", 0.8333, 0.6667, 0.176], ["C", 0.8333, 0.1667, 0.176], ["Si", 1.0, 0.5, 0.2168], ["Si", 0.1667, 0.8333, 0.2168], ["Si", 0.0, 0.0, 0.2168], ["Si", 0.1667, 0.3333, 0.2168], ["Si", 0.3333, 0.6667, 0.2168], ["Si", 0.3333, 0.1667, 0.2168], ["Si", 0.5, 0.5, 0.2168], ["Si", 0.6667, 0.8333, 0.2168], ["Si", 0.5, 1.0, 0.2168], ["Si", 0.6667, 0.3333, 0.2168], ["Si", 0.8333, 0.6667, 0.2168], ["Si", 0.8333, 0.1667, 0.2168], ["C", 0.1667, 0.6667, 0.2304], ["C", 0.3333, 0.0, 0.2304], ["C", 0.1667, 0.1667, 0.2304], ["C", 0.3333, 0.5, 0.2304], ["C", 0.5, 0.8333, 0.2304], ["C", 0.5, 0.3333, 0.2304], ["C", 0.6667, 0.6667, 0.2304], ["C", 0.8333, 0.0, 0.2304], ["C", 0.6667, 0.1667, 0.2304], ["C", 0.8333, 0.5, 0.2304], ["C", 0.0, 0.8333, 0.2304], ["C", 0.0, 0.3333, 0.2304], ["H", 0.1667, 0.6667, 0.2534], ["H", 0.3333, 0.0, 0.2534], ["H", 0.1667, 0.1667, 0.2534], ["H", 0.3333, 0.5, 0.2534], ["H", 0.5, 0.8333, 0.2534], ["H", 0.5, 0.3333, 0.2534], ["H", 0.6667, 0.6667, 0.2534], ["H", 0.8333, 0.0, 0.2534], ["H", 0.6667, 0.1667, 0.2534], ["H", 0.8333, 0.5, 0.2534], ["H", 0.0, 0.8333, 0.2534], ["H", 0.0, 0.3333, 0.2534], ["O", 0.8331, 0.5113, 0.9048], ["O", 0.0705, 0.5903, 0.7709], ["La", 0.822, 0.5238, 0.8545], ["Ga", 0.1429, 0.7754, 0.7852], ["La", 0.3112, 0.9319, 0.6597], ["La", 0.2644, 0.2519, 0.6547], ["O", 0.811, 0.2457, 0.8545], ["O", 0.9315, 0.3563, 0.6694], ["Ga", 0.2584, 0.6044, 0.825], ["Ga", 0.6181, 0.1806, 0.8701], ["La", 0.4569, 0.5197, 0.7559], ["O", 0.8006, 0.4736, 0.8018], ["O", 0.3447, 0.681, 0.9665], ["O", 0.8384, 0.9918, 0.8118], ["N", 0.4922, 0.4851, 0.6305], ["O", 0.3918, 0.6516, 0.8558], ["O", 0.3876, 0.1623, 0.6857], ["O", 0.3008, 0.6452, 0.6258], ["N", 0.2317, 0.9522, 0.9111], ["Ga", 0.5528, 0.2908, 0.7055], ["Ga", 0.8938, 0.4878, 0.691], ["N", 0.3015, 0.4587, 0.806], ["N", 0.9485, 0.2904, 0.7915], ["Ga", 0.4075, 0.866, 0.7731], ["Ga", 0.8111, 0.6297, 0.7804], ["Ga", 0.0115, 0.6725, 0.6424], ["O", 0.5973, 0.0057, 0.7731], ["O", 0.4943, 0.5044, 0.9621], ["O", 0.0983, 0.0966, 0.693], ["O", 0.8253, 0.1459, 0.9653], ["N", 0.4772, 0.9866, 0.8624], ["O", 0.5537, 0.6319, 0.7075], ["Ga", 0.3219, 0.9985, 0.8761], ["La", 0.0132, 0.7114, 0.9275], ["Ga", 0.0257, 0.3686, 0.8643], ["O", 0.1506, 0.3385, 0.6238], ["O", 0.2254, 0.4721, 0.678], ["N", 0.3044, 0.7882, 0.8072], ["La", 0.8843, 0.9047, 0.6637], ["Ga", 0.6555, 0.4817, 0.6441], ["O", 0.4889, 0.9887, 0.9645], ["O", 0.6637, 0.8374, 0.9663], ["O", 0.1753, 0.8391, 0.9663], ["N", 0.1534, 0.8315, 0.6249], ["N", 0.6787, 0.8651, 0.8636], ["La", 0.8487, 0.3066, 0.932], ["La", 0.2881, 0.5084, 0.9286], ["O", 0.5783, 0.3361, 0.8606], ["O", 0.0661, 0.3836, 0.9024], ["La", 0.0442, 0.9731, 0.8277], ["O", 0.7246, 0.5324, 0.7466], ["O", 0.6319, 0.1724, 0.7124], ["O", 0.9318, 0.4214, 0.7249], ["La", 0.2404, 0.0877, 0.7329], ["La", 0.0049, 0.2509, 0.7068], ["O", 0.4219, 0.7256, 0.7506], ["Ga", 0.3297, 0.9994, 0.9463], ["O", 0.4549, 0.7653, 0.9145], ["O", 0.0061, 0.515, 0.9627], ["N", 0.0488, 0.673, 0.6817], ["La", 0.557, 0.3714, 0.9275], ["La", 0.139, 0.128, 0.9265], ["La", 0.6981, 0.1619, 0.6553], ["O", 0.3415, 0.3501, 0.9028], ["Ga", 0.1109, 0.4591, 0.6465], ["O", 0.1632, 0.3263, 0.9627], ["O", 0.8408, 0.111, 0.7402], ["O", 0.6737, 0.3384, 0.625], ["La", 0.4698, 0.6712, 0.6598], ["La", 0.606, 0.9242, 0.72], ["La", 0.1937, 0.6285, 0.7234], ["O", 0.2567, 0.0984, 0.8537], ["O", 0.7713, 0.018, 0.6819], ["O", 0.6822, 0.3399, 0.9646], ["Ga", 0.1415, 0.3254, 0.7811], ["O", 0.6239, 0.2019, 0.9097], ["N", 0.3378, 0.1673, 0.96], ["O", 0.8441, 0.1641, 0.6234], ["O", 0.4528, 0.2947, 0.7385], ["O", 0.3418, 0.1483, 0.6243], ["O", 0.9939, 0.9972, 0.9672], ["O", 0.8296, 0.6523, 0.6274], ["O", 0.673, 0.6962, 0.7863], ["Ga", 0.89, 0.1739, 0.8245], ["O", 0.6726, 0.8247, 0.6278], ["O", 0.267, 0.8881, 0.7514], ["N", 0.0623, 0.5285, 0.8407], ["O", 0.9033, 0.7724, 0.8568], ["Ga", 0.8074, 0.8358, 0.8816], ["O", 0.8351, 0.6871, 0.9648], ["La", 0.3524, 0.351, 0.8509], ["Ga", 0.8281, 0.8494, 0.9498], ["Ga", 0.5048, 0.837, 0.9498], ["O", 0.8476, 0.8192, 0.7165], ["O", 0.0575, 0.2219, 0.8486], ["Ga", 0.4999, 0.8329, 0.8772], ["La", 0.5888, 0.8156, 0.8171], ["O", 0.1212, 0.1344, 0.7742], ["O", 0.9991, 0.5077, 0.623], ["O", 0.1999, 0.399, 0.7426], ["O", 0.4983, 0.9923, 0.626], ["O", 0.0217, 0.022, 0.626], ["N", 0.9863, 0.807, 0.788], ["Ga", 0.9819, 0.4739, 0.8024], ["Ga", 0.7231, 0.6231, 0.7125], ["N", 0.91, 0.8795, 0.9145], ["La", 0.7507, 0.268, 0.7581], ["La", 0.8787, 0.9414, 0.7619], ["N", 0.7001, 0.4671, 0.685], ["O", 0.404, 0.8176, 0.6903]]}, "definitions": "The barrier for holes is the channel's valence edge less the insulator's, and that for electrons is the insulator's conduction edge less the channel's. By our own rule, the glass's valence edge passes over one filled level for every 20 anions, which in oxides usually puts it 0.2 to 0.7 eV under the highest, and with nitrogen can put it further. Its conduction edge passes over up to as many empty levels that are spread over fewer than ten atoms.", "run_times": ["r²SCAN and HSE06 on the channel's crystal (8 atoms): 8 s on 16 vCPUs (Intel Xeon).", "melt, quench and vibrations of the glass with PET-MAD, 6 runs (104 atoms): 1,537 to 4,148 s each on 4 vCPUs (AMD EPYC).", "r²SCAN relaxation of the glass in the DFT code, 6 runs (104 atoms): 262 to 788 s each on 16 vCPUs (Intel Xeon).", "levels of the glass in the DFT code, once with HSE06 and twice with dielectric-dependent PBE0, 6 runs (104 atoms): 551 to 705 s each on 16 vCPUs (Intel Xeon).", "melt and quench of the insulator on the channel with PET-MAD, 10 runs (278 atoms): 1,069 to 2,446 s each on 16 vCPUs (AMD EPYC).", "r²SCAN relaxation of the stack in the DFT code, 10 runs (374 atoms): 213 to 881 s each on 16 vCPUs (Intel Xeon)."]}